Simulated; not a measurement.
{"formula": "LaY2Sb2", "space_group": "P4/mbm", "property": "Bader charges", "method": {"name": "r²SCAN+rVV10, with Bader's analysis of the density", "program": "our DFT code", "known_error": "In our tests on over 100 crystals, our DFT code's and VASP's mean charges of an element differed by 0.01 e in the median, and by about 0.3 e at most, in perchlorates, where our DFT code's match a calculation with all the electrons."}, "notes": ["A Bader charge is not an oxidation state: in a salt it's usually smaller, and in an alloy it also counts how the atoms share the space.", "Our own script averages the atoms' charges, and gives any maximum of the density on a bond between two like atoms of a non-metal or metalloid to those atoms.", "Electrons between the atoms, as in an electride, count as an atom's unless the density has a maximum there.", "The values leave out spin–orbit coupling.", "The remaining notes are on the crystal's structure and ground state.", "r²SCAN+rVV10 can give a metal moments that are too large, or that the real one lacks, and can choose the wrong order."], "values": {"mean_charges_e": {"La": 0.78, "Y": 1.48, "Sb": -1.87}, "mean_basin_volumes_Å3": {"La": 30.6, "Y": 18.9, "Sb": 39.0}}, "structure": {"cell": {"a": 8.476, "c": 4.081}, "sites": [["La", "2a", 0, 0, 0], ["Y", "4h", 0.1513, 0.6513, 0.5], ["Sb", "4g", 0.3532, 0.8532, 0]], "relaxed_in": "r²SCAN+rVV10", "starting_structure": "a calculated one from the Alexandria database"}, "ground_state": {"method": "r²SCAN+rVV10", "program": "our DFT code", "energy_above_hull_meV_per_atom": 77, "magnetic_order": "antiferromagnetic"}, "run_times": {"this_property": ["Our DFT code, r²SCAN+rVV10 single point with Bader charges (20 atoms, 150 k-points, spin-polarised): 86 s on 16 vCPUs (Intel Xeon)."]}}